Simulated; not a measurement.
{"formula": "Rb3NaPb4", "space_group": "Cmcm", "property": "refractive index and optical absorption", "method": {"name": "r²SCAN by independent particles, moved to HSE06's gap, without excitons, local fields, phonons or spin–orbit coupling", "program": "dft", "known_error": "In our tests on 54 crystals with direct gaps over 1.2 eV, it missed the refractive index measured below the gap by 3% on average, while Abbe numbers were about a quarter too high, and absorption near the edge was often only half the measured."}, "notes": ["If p, d or f levels of Pb form a band edge, spin–orbit coupling mixes them, which can brighten a weak or forbidden transition, though not one that parity forbids, and can shrink the spread between polarisations.", "Coordinates of k are in the reciprocal axes of the conventional cell.", "The remaining notes are on the crystal's structure and ground state.", "Without spin–orbit coupling, the gap in r²SCAN of a compound of Pb, Bi or Po can be far wider than the real one, as it is in PbTe and Bi₂Te₃."], "structure": {"cell": {"a": 7.175, "b": 17.062, "c": 10.951}, "sites": [["Rb", "4c", 0, 0.2373, 0.25], ["Rb", "8f", 0, 0.389, 0.552], ["Na", "4a", 0, 0, 0], ["Pb", "8f", 0, 0.1761, 0.6105], ["Pb", "8g", 0.2279, 0.9508, 0.25]], "relaxed_in": "r²SCAN", "starting_structure": "a calculated one, made by putting other elements into a structure from the Materials Project or the Crystallography Open Database and relaxing it with the learned potential PET-OMat"}, "values": {"refractive_index_at_long_wavelengths": 3.82, "electronic_permittivity": 14.6, "refractive_index_at_589_nm": 3.75, "refractive_index_at_589_nm_by_polarisation": {"along a": 2.84, "along b": 4.45, "along c": 3.93}, "birefringence_at_long_wavelengths": 1.013, "birefringence_at_589_nm": 1.61, "abbe_number": null, "onset_of_direct_absorption_at_1_per_μm_eV": 0.86, "onset_above_band_gap_eV": 0.36, "onset_of_direct_absorption_at_10_per_μm_eV": 1.05, "direct_absorption_at_589_nm_per_μm": 56, "efficiency_of_an_ideal_solar_cell_0.5_μm_thick_by_direct_absorption_percent": 11.6}, "ground_state": {"method": "r²SCAN", "program": "dft", "energy_above_hull_meV_per_atom": 0, "magnetic_order": "none"}, "notes_on_the_results": {"notes": ["Every transition is moved down by 0.01 eV, which makes the least direct gap 0.78 eV, as in HSE06. The band gap in HSE06 is 0.50 eV, and without phonons nothing is absorbed between the two.", "The transition across r²SCAN's least direct gap, at a point near k = (0.5, 0.5, 0.11), is weak: its Kane energy 2|p|²/m is 0.55 eV, as a mean over polarisations (1.4 along a, 0.23 along b and 0.00 along c). The first transition at that point whose mean Kane energy is 1 eV or more lies 0.16 eV higher.", "Some polarisation reaches 1 per μm at 0.79 eV, and at 1.24 eV all of them do, a spread of 0.45 eV. By axis, it is first reached at 0.79 eV along a, 0.94 eV along b and 1.24 eV along c.", "Up to 8 eV, the mean ε₂, smoothed by 0.1 eV, has peaks of 15 at 1.2 eV and 18 at 2.1 eV.", "Light of 589 nm lies above the direct gap, so the index there is the real part of a complex one, which we haven't tested and which can change fast with the wavelength. The mean index doesn't rise from 656 nm to 486, where it is 3.88 and 2.73, so it has no Abbe number.", "Sunlight (AM1.5G) offers 66.7 mA/cm² above the band gap of 0.50 eV, of which a film 500 nm thick on a mirror, with no reflection at its front, absorbs 54.0 by direct transitions. With only the radiative loss of a perfect absorber with that gap, a film's efficiency would be 11.6%.", "Spin–orbit coupling, which is left out, widens the band gap by 0.08 eV, but hardly changes the least direct one.", "The onsets share the error of HSE06's gap. In our tests on 27 semiconductors to which it gave under 1 eV, HSE06 missed the measured gap by 0.2 eV on average."]}, "run_times": {"this_property": ["HSE06 single point with band energies (16 atoms, 18 k-points, bands at 9 k-points): 26 s on 32 vCPUs (Intel Xeon).", "r²SCAN single point with independent-particle optics (16 atoms, 48 k-points, 203 bands, k·p interpolation between the k-points): 3.5 min on 4 vCPUs (Intel Xeon).", "r²SCAN single point with independent-particle optics (16 atoms, 48 k-points, 1 k-point for the optics, 29 empty bands): 61 s on 4 vCPUs (Intel Xeon).", "Together these used 32 vCPU-minutes."]}}